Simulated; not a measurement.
{"formula": "CaCo4Sb12", "space_group": "Im-3", "property": "Mössbauer parameters", "of": {"nucleus": "121Sb"}, "method": {"name": "r²SCAN", "program": "dft", "known_error": "In our tests its isomer shifts missed 16 measured ones by 0.5 mm/s on average, and its quadrupole couplings missed 83 measured ones of various elements, three of them Sb's, by 10% in the median."}, "notes": ["The parameters are for atoms at rest. Velocities are for the γ ray of 37.13 keV. The coupling is eQVzz, for the ground level's tabulated quadrupole moment Q of −543 mb (Stone, IAEA, INDC(NDS)-0833, 2021).", "The hyperfine field rests on the calculated magnetic order, leaves out its orbital and dipolar parts, and isn't given as a value. At Sb in Pd₂MnSb it was 15% too large (Phys. Rev. C 13, OSTI 7362589).", "The isomer shift is against InSb, from the density at the nucleus by a straight line that is fitted to the measured shifts of 16 sites. In our tests that line put InSb itself at +0.47 mm/s, and not at zero. How well it ranks similar crystals hasn't been tested.", "Spin–orbit coupling is left out, which can move the gradients at and beside Sb. In our tests it moved some heavy elements' by next to nothing, and Bi's in Bi₂Se₃ by over half.", "The gradients are those of the magnetic state, whose order, uneven filling of the orbitals or slight distortion can give a site a gradient or an asymmetry that the structure's symmetry forbids.", "The remaining notes are on the crystal's structure and ground state.", "r²SCAN puts the magnetic metals Cr, Fe and Co too low in energy beside many of their compounds, so one that has been made can seem unstable, most of all where that element is among its competing phases."], "caution": "The crystal's structure or ground state is in some doubt; see the notes after the results.", "values": {"sites": {"Sb": {"isomer_shift_mm_per_s": -0.91, "quadrupole_coupling_mm_per_s": 6.55, "Vzz_1e21_V_per_m2": -14.9, "asymmetry": 0.46, "Vzz_axis": "along ⟨100⟩", "contact_hyperfine_field_T": null}}}, "structure": {"cell": {"a": 9.15}, "sites": [["Ca", "2a", 0, 0, 0], ["Co", "8c", 0.25, 0.25, 0.25], ["Sb", "24g", 0, 0.1602, 0.3354]], "relaxed_in": "r²SCAN", "starting_structure": "a calculated one from the Alexandria database"}, "ground_state": {"method": "r²SCAN", "program": "dft", "energy_above_hull_meV_per_atom": 56, "magnetic_order": "ferromagnetic"}, "notes_on_the_results": {"notes": ["At Sb the calculation gives a contact hyperfine field of +28.4 T, counted as positive along the crystal's net spin moment.", "By Löwdin's projections, Sb's valence shell holds 1.72 s and 3.34 p electrons, of which the p orbital along the axis of Vzz holds 1.20 electrons, and the two across it 1.07 each on average. These counts move charge from anions to cations, so they compare only between sites with like neighbours, and to about 0.03 electron. In our tests an imbalance of under 0.2 electron followed the gradient poorly. In a few test crystals an s electron was worth about −19 mm/s of shift, and a p electron +1.", "The remaining notes are on the crystal's structure and ground state.", "DFT often gives a metal weak moments that the real one lacks, so this one's may not be real."]}, "run_times": {"this_property": ["r²SCAN single point with electric field gradients, 2 runs (17 atoms, spin-polarised): 32 s (256 k-points) and 46 s (8×8×8 k-mesh) on 16 vCPUs (AMD EPYC).", "r²SCAN single point (17 atoms, 256 k-points, spin-polarised): 37 s on 16 vCPUs (AMD EPYC).", "Together these used 31 vCPU-minutes."]}}